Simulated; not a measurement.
{"formula": "Li2SnS3", "space_group": "C2/c", "property": "refractive index and optical absorption", "method": {"name": "r²SCAN by independent particles, moved to HSE06's gap, without excitons, local fields, phonons or spin–orbit coupling", "program": "dft", "known_error": "In our tests on 54 crystals with direct gaps over 1.2 eV, it missed the refractive index measured below the gap by 3% on average, while Abbe numbers were about a quarter too high, and absorption near the edge was often only half the measured."}, "notes": ["The onsets share the error of HSE06's gap. In our tests on 150 semiconductors to which it gave 1 to 4 eV, HSE06 missed the measured gap by 0.3 eV on average, and was up to about 1 eV too narrow in ionic ones.", "Coordinates of k are in the reciprocal axes of the conventional cell.", "The remaining notes are on the crystal's structure and ground state.", "The crystal lies 8 meV per atom above another structure of this formula, one built by analogy with a form of Li₂SnSe₃, in space group Cc.", "A real form can lie above another if it is made at high pressure or temperature. DFT can also misrank two forms, as r²SCAN puts rutile above anatase, and hcp Co above bcc.", "The gap in r²SCAN is typically 20 to 30% too narrow, by our tests."], "structure": {"cell": {"a": 6.42, "b": 11.128, "c": 12.447, "beta": 99.88}, "sites": [["Li", "4c", 0.25, 0.25, 0], ["Li", "4e", 0, 0.5827, 0.25], ["Li", "8f", 0.2432, 0.0852, 0.5], ["Sn", "4e", 0, 0.2501, 0.25], ["Sn", "4e", 0, 0.9165, 0.25], ["S", "8f", 0.1119, 0.0828, 0.1306], ["S", "8f", 0.1346, 0.4079, 0.1287], ["S", "8f", 0.1351, 0.2424, 0.6305]], "relaxed_in": "r²SCAN", "starting_structure": "a measured one from the Crystallography Open Database"}, "values": {"refractive_index_at_long_wavelengths": 2.47, "electronic_permittivity": 6.12, "refractive_index_at_589_nm": 2.64, "refractive_index_at_589_nm_by_polarisation": {"perpendicular to the ab plane": 2.6, "along b": 2.66, "along a": 2.66}, "birefringence_at_long_wavelengths": 0.054, "birefringence_at_589_nm": 0.064, "abbe_number": null, "onset_of_direct_absorption_at_1_per_μm_eV": 2.76, "onset_above_band_gap_eV": 0.44, "onset_of_direct_absorption_at_10_per_μm_eV": 3.31, "direct_absorption_at_589_nm_per_μm": 0, "efficiency_of_an_ideal_solar_cell_0.5_μm_thick_by_direct_absorption_percent": 7.7}, "ground_state": {"method": "r²SCAN", "program": "dft", "energy_above_hull_meV_per_atom": 8, "magnetic_order": "none"}, "notes_on_the_results": {"notes": ["Every transition is moved up by 0.53 eV, which makes the least direct gap 2.37 eV, as in HSE06. The band gap in HSE06 is 2.32 eV, and without phonons nothing is absorbed between the two.", "The transition across r²SCAN's least direct gap, at the zone-boundary point k = (0, 1, 0), is weak: its Kane energy 2|p|²/m is 0.02 eV, as a mean over polarisations. That is summed over the 2 transitions within about 0.03 eV of the lowest. The first transition at that point whose mean Kane energy is 1 eV or more lies 1.95 eV higher.", "Direct absorption that is under 1 per μm, but can still matter in a thick piece, begins at the least direct gap of 2.37 eV.", "Some polarisation reaches 1 per μm at 2.64 eV, and at 2.84 eV all of them do, a spread of 0.19 eV. The first polarisation lies along c and the last at 6° from a, 73° apart.", "Up to 9 eV, the mean ε₂, smoothed, has peaks of 5.7 at 4.2 eV and 13 at 6.9 eV.", "The mean index rises by 0.1732 from 656 to 486 nm, for an Abbe number of 9.5, which doesn't count, since the crystal absorbs at or near those wavelengths.", "Sunlight (AM1.5G) offers 8.7 mA/cm² above the band gap of 2.32 eV, of which a film 500 nm thick on a mirror, with no reflection at its front, absorbs 4.2 by direct transitions. With only the radiative loss of a perfect absorber with that gap, a film's efficiency would be 7.7%."]}, "run_times": {"this_property": ["HSE06 single point with band energies (24 atoms, 24 k-points, bands at 8 k-points): 55 s on 16 vCPUs (AMD EPYC).", "r²SCAN single point with independent-particle optics, 2 runs (24 atoms, 45 k-points): 28 s (1 k-point for the optics, 38 empty bands) and 32 min (87 empty bands) on 4 vCPUs (AMD EPYC).", "Together these used 2.4 vCPU-hours."]}}